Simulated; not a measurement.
{"what": "Modifying a surface, as before an etch: added Cl, on bare Ir(111)", "coverage": "1 Cl atom in the cell, which is 1.3 per nm², or 1/12 for each (1×1) cell of the unreconstructed face", "series": "The coverage changes, through 1, 3, 4, 6, 9 and 12 in the cell.", "method": "Plane-wave PAW DFT in our DFT code, with a smooth cutoff centred on 570 eV, a shifted 4×4 mesh, a dipole correction, and Gaussian smearing of 0.2 eV, extrapolated to zero. Slabs and gases were relaxed in r²SCAN+rVV10. RPBE and rev-vdW-DF2 are single points on the r²SCAN+rVV10 structures and lattice, and of those only rev-vdW-DF2 has dispersion. The cell keeps the untreated lattice, so a modified layer can be strained. Energies have no zero-point, thermal or spin–orbit terms, and none is a barrier. Each slab's energy had a search for lower electronic states, spin-polarised ones included. Each gas is the lowest of a few shapes, in each functional's own lowest spin, which needn't be the measured ground state.", "starting_surface": "Ir₆₀, over 76.4 Å². The slab was cut from the bulk crystal, with 5 atomic layers. The lowest 2 are held at the bulk's places.", "search": "Basin hopping with short anneals, on the learned potentials PET-MAD-XS and PET-MAD-S (1.6), which have no spin, tried 7,306 structures, with the added atoms on the surface, in its bonds and beneath it. The lowest structures with other added elements were also tried here, first on a learned potential. The surface's own atoms could move, but none was added or lost. A structure didn't count if a molecule had come off, if two like added atoms had bonded, if one lay among the held atoms, or if it stood over 6 Å above the starting top. DFT calculated 3 of them and relaxed 1, with PET-MAD-S choosing the optimiser's steps. DFT ranked them without spin, apart from the few that had a search for lower states. The lowest in this cell needn't be the real surface's form, nor one that it can reach.", "known_errors": "This kind's check against measurements passed for structures, and missed for energies and levels. In r²SCAN+rVV10, 25 bond lengths of adatoms on metals, Si and Ge were off by a mean 1.3% (0.03 Å), and the commonest site was right in all 30 layers, though for I on Ni(100) the lowest structure was a rebuilt one, and not the measured overlayer. It overbound H, O, Cl and I on metals by a mean 12% of the bond to the free atom (0.41 eV in 14 cases, against a mark of 8%), and by 28% in the four with a halogen. On those 14, rev-vdW-DF2 erred by 12% and RPBE by 5%. They take the lowest calculated coverage, which can be below the measured one. In r²SCAN+rVV10, eight changes of a work function, ionisation energy or electron affinity were off by a mean 38% (0.51 eV, against a mark of 25%), and 11 of 12 measured signs were right. The largest error was 87% (2.6 eV), for O on diamond, where the search found a rebuilt layer that the real surface needn't have. Against nine measured enthalpies of reactions among main-group gases, the bare electronic energies were off by a mean 2% (0.16 eV) in r²SCAN+rVV10, 8% in RPBE, 5% in rev-vdW-DF2 and 2% in HSE06. Against four of tungsten's fluorides, which also lack spin–orbit coupling, r²SCAN+rVV10 overbound by a mean 7% (0.9 eV). Removal energies haven't been checked against measurements, and aren't etch rates. They can jump by several eV between coverages, with how well the hole heals. Of about 1,600 whose remaining atoms another calculation also reached, a fifth were over 10% lower with the rest in its lowest known form. RPBE's removal energies can be far below the others'. In one test each on Si, TiN and HfO₂, relaxing the slabs in RPBE at its own volume raised them by 1, 5 and 19% (up to 0.65 eV), which closed under a fifth of that difference. A second search, twice as hard and from another seed, ended over 0.05 eV a cell above or below the first in 3 of 78 plain overlayers, and in 33 of 76 rebuilt layers. Those 33 differed by a median 3% of the mean reaction energy (0.04 eV), and four by over 10%. On the same structures and one k-point, VASP differed from our DFT code by a mean 0.7% in both 173 reaction energies (0.01 eV) and 100 removal energies (0.03 eV).", "lowest_structure_in_r²SCAN+rVV10": "The added atoms lie on the surface, and break none of its back bonds.", "reaction_energies_eV (negative is downhill)": [{"reaction": "1/2 Cl₂(g) → Cl(surface)", "mean_from_the_starting_surface": {"r²SCAN+rVV10": -2.07, "RPBE": -1.25, "rev-vdW-DF2": -1.78}, "methods_on_its_sign": "they agree"}, {"reaction": "Cl(g) → Cl(surface)", "mean_from_the_starting_surface": {"r²SCAN+rVV10": -3.38, "RPBE": -2.54, "rev-vdW-DF2": -3.2}, "methods_on_its_sign": "they agree"}, {"reaction": "HCl(g) → Cl(surface) + 1/2 H₂(g)", "mean_from_the_starting_surface": {"r²SCAN+rVV10": -1.11, "RPBE": -0.34, "rev-vdW-DF2": -0.92}, "methods_on_its_sign": "they agree"}], "taking_off_an_atom": {"about": "The energy to take one atom of the surface into the gas, alone or with ligands from within 5 Å. PET-MAD-S ranked up to 12 unlike atoms that have enough within that reach, mostly with only their own and the nearest others, and DFT relaxed what the easiest of those left behind. That had no further search, so each value is an upper bound on its reaction's energy in this cell. A lone atom was taken from a modified site. Bonds and moves are net changes, since a like atom can drop into the hole. Only these products were tried.", "from_this_surface": [{"leaves_as": "Ir(g)", "its_unpaired_electrons_in_r²SCAN+rVV10": 3, "energy_eV": {"r²SCAN+rVV10": 8.91, "RPBE": 7.5, "rev-vdW-DF2": 8.89}, "methods_on_the_sign": "they agree", "bonds_cut": {"Ir–Ir": 9, "Ir–Cl": 1}, "atoms_tried": 1, "largest_move_of_the_rest_Å": 0.2}], "from_the_starting_surface": [{"leaves_as": "Ir(g)", "its_unpaired_electrons_in_r²SCAN+rVV10": 3, "energy_eV": {"r²SCAN+rVV10": 9.39, "RPBE": 8.04, "rev-vdW-DF2": 9.35}, "methods_on_the_sign": "they agree", "bonds_cut": {"Ir–Ir": 9}, "atoms_tried": 1, "largest_move_of_the_rest_Å": 0.05}]}, "the_modified_layer": {"about": "All in r²SCAN+rVV10, as means over each group. For the surface's own atoms, two numbers are the values before and after the modification. Bonds are judged by distance. A back bond joins two of the starting surface's atoms, other than H and terminal groups, and counts as broken once it's 25% longer or another atom has gone into it. ICOHP (more negative for a stronger covalent bond, and not a bond energy) and the bond order ICOBI come from our DFT code's own, still provisional projection, and compare only between bonds of the same elements. Bader's charges are left out where their basins are in doubt. Löwdin's depend on the projection, and show only trends.", "added_atoms": [{"atoms": "1 Cl, bonded to 3 Ir, in an fcc hollow", "height_over_those_Å": 1.89, "Bader_charge_e": -0.36, "Löwdin_charge_e": -0.17, "Cl–Ir": {"length_Å": 2.485, "ICOHP_eV": -1.79, "ICOBI": 0.26}}], "lowest_and_highest_added_atom_over_the_starting_top_Å": [1.91, 1.91], "mean_distance_to_the_nearest_like_added_atom_Å": {"Cl": 9.39}, "the_surface's_atoms": [{"atoms": "3 Ir, bonded to 1 Cl of the added atoms", "rise_Å": 0.02, "Bader_charge_e": [-0.07, 0.05], "change_of_Löwdin_charge_e": 0.06, "back_bonds_an_atom": {"before": 9.0, "kept": 9.0}, "kept_back_bonds": {"to": "Ir", "length_Å": [2.699, 2.721], "ICOHP_eV": [-1.53, -1.44], "ICOBI": [0.277, 0.256]}}], "broken_back_bonds_in_the_cell": 0}, "levels_eV": {"work_function_before_and_after": {"r²SCAN+rVV10": [5.65, 5.38], "RPBE": [5.36, 5.1], "rev-vdW-DF2": [5.77, 5.48]}, "its_change": {"r²SCAN+rVV10": -0.26, "RPBE": -0.26, "rev-vdW-DF2": -0.28}}, "other_structures": {"others_that_r²SCAN+rVV10_relaxed_to_within_0.01_to_0.2_eV_a_cell": 0}, "structure": {"about": "Relaxed in r²SCAN+rVV10, in Cartesian Å, and without its 36 deepest atoms.", "cell": [[9.391, 0.0, 0.0], [-4.695, 8.133, 0.0], [0.0, 0.0, 28.0]], "added": ["Cl 4.70 2.71 12.70"], "others": ["Ir 6.31 2.71 10.82", "Ir 3.89 4.11 10.82", "Ir 3.89 1.31 10.81", "Ir -0.77 1.34 10.80", "Ir 1.55 5.42 10.80", "Ir -0.77 4.08 10.80", "Ir 3.92 6.79 10.80", "Ir -0.77 6.76 10.80", "Ir 1.55 0.00 10.80", "Ir -3.11 5.46 10.78", "Ir 1.53 2.71 10.78", "Ir 1.59 8.10 10.78", "Ir 7.81 2.71 8.66", "Ir 3.14 5.41 8.66", "Ir 3.14 0.02 8.66", "Ir 5.48 1.36 8.62", "Ir 3.13 2.71 8.62", "Ir 5.48 4.07 8.62", "Ir -3.91 6.78 8.62", "Ir -1.57 5.43 8.62", "Ir 0.78 1.36 8.62", "Ir 0.78 4.06 8.62", "Ir 0.79 6.78 8.62", "Ir 3.13 8.13 8.62"]}, "run_times": ["r²SCAN+rVV10 relaxation of the starting surface in our DFT code, with other functionals' single points (60 atoms): 1,848 s on 16 vCPUs (AMD EPYC).", "r²SCAN+rVV10 relaxations of a gas in our DFT code, with other functionals' single points, 5 runs (1 to 2 atoms): 29 to 1,211 s each on 8 vCPUs (AMD EPYC).", "relaxations with the treatment undone, on the learned potential PET-MAD-S (1.6): 19 s on 32 vCPUs (Intel Xeon).", "r²SCAN+rVV10 relaxations of the surfaces that products leave behind, in our DFT code, with other functionals' single points, 2 runs (59 to 60 atoms): 1,747 to 1,876 s each on 32 vCPUs (Intel Xeon).", "basin hopping on the learned potentials PET-MAD-XS and PET-MAD-S (1.6), 2 runs (61 atoms): 795 to 975 s each on 16 vCPUs (AMD EPYC).", "r²SCAN+rVV10 relaxations of a coverage's candidates in our DFT code, with other functionals' single points (61 atoms): 2,101 s on 32 vCPUs (Intel Xeon).", "relaxations with a learned potential, and not DFT (61 atoms): 1 s on one shared H100."]}